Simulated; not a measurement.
{"formula": "LiCuCO3", "space_group": "P2_1/c", "property": "point defect", "of": {"defect": "Cl on O's site", "site": ["O", "4e", 0.142, -0.0033, 0.3202]}, "method": {"name": "DD-RSH-CAM supercell at one k-point, with the atoms held where r²SCAN left them after a search in PBEsol, and corrected for its size", "program": "VASP 6.6.1, with our DFT code for the band gap and the permittivities, and pydefect 0.10.1 for the correction", "known_error": "Seventeen donors' levels were 0.19 eV from measured ones on average, but the six deeper than 0.1 eV were 0.4 off and the worst 1.7."}, "notes": ["Only the nearest neighbours are listed, so longer bonds may be left out.", "The remaining notes are on the crystal's structure and ground state.", "r²SCAN binds monovalent Cu in oxides too weakly against divalent Cu and the metal, by about 0.1 eV for each Cu atom in our test against measurement. So it makes Cu₂O unstable against CuO and Cu, though the real one is stable.", "r²SCAN puts Cu's and Ag's filled d levels too high, so such a compound's gap is typically 0.8 to 1.5 eV too narrow, and can close."], "caution": "Some of these results are doubtful; see the notes after them.", "structure": {"cell": {"a": 4.636, "b": 3.035, "c": 16.637, "beta": 95.21}, "sites": [["Li", "4e", 0.1754, 0.2492, 0.0609], ["Cu", "4e", 0.2976, 0.67, 0.7225], ["C", "4e", 0.2844, 0.17, 0.3831], ["O", "4e", 0.142, -0.0033, 0.3202], ["O", "4e", 0.1524, 0.2425, 0.445], ["O", "4e", 0.4417, 0.7386, 0.6177]], "relaxed_in": "r²SCAN", "starting_structure": "a calculated one from the Alexandria database"}, "values": {"host_band_gap_eV": 5.53, "stable_charges": [1, 0, -1], "transition_levels": [{"charges": "+1/0", "above_valence_band_eV": 1.89, "below_conduction_band_eV": 3.64}, {"charges": "0/-1", "above_valence_band_eV": 3.0, "below_conduction_band_eV": 2.53}]}, "ground_state": {"method": "r²SCAN", "program": "our DFT code", "energy_above_hull_meV_per_atom": 35, "magnetic_order": "none"}, "notes_on_the_results": {"notes": ["Charges from +1 to −1 were calculated, in a supercell of 144 atoms whose images lie 9.3 Å apart. There, at one mean-value k-point, away from Γ, VASP relaxed 13 defect structures with PBEsol, and then, with r²SCAN, the best at each charge that the defect held. A relaxation stops, often at its first step in the second functional, once it is predicted to gain under 4 meV more in the first or 8 meV in the second, and that gain is counted. One that runs out of steps may have up to 50 meV left. The size correction (after Kumagai and Oba) uses a static permittivity of 6.3 to 9.9 by axis. Of three sites it is on the one that is lowest at a charge of +1, by 0.20 and 0.24 eV in PBEsol. Its other charges were started only there, and on another site its levels may differ.", "VASP then ran DD-RSH-CAM on four of the defect's structures and on the perfect cell, with the atoms held. Those are the states that were stable in r²SCAN or might become so, and the hybrid hasn't tested any other charge. The valence-band top is the perfect cell's highest level, moved by r²SCAN's step from its k-point to the true top, and the gap of 5.5 eV is DD-RSH-CAM's by our DFT code. DD-RSH-CAM's share of exact exchange falls from 100% at short range to 29% at long range, which is the inverse of the crystal's electronic permittivity, and is half way between at 0.3 Å. In our tests DD-RSH-CAM gives Cu₂O its measured gap, but makes those of CuCl, CuBr and CuI 0.5 to 0.8 eV too wide.", "As the Fermi level rises through the gap, the defect's charge goes from +1 to 0, then −1. (+1/0) lies 1.89 eV above the valence-band top and 3.64 eV below the conduction-band bottom. (0/−1) lies 3.00 eV above the valence-band top and 2.53 eV below the conduction-band bottom.", "Counting from the valence-band top, the study from r²SCAN's energies, in HSE06's gap of 3.6 eV, has (+1/0) at 0.90 eV; (0/−1) at 1.06 eV. That puts (+1/0) 2.66 eV and (0/−1) 2.50 eV below HSE06's conduction-band bottom. That study's energy at a charge of 0 isn't plain r²SCAN's, whose self-interaction tends to spread a carrier. The trapped hole's energy is taken from its orbital, as calculated in the same structure without that carrier.", "At a charge of +1, it has 1 C at 1.88 Å, 2 Cu at 2.16 to 2.47 Å and 1 Li at 2.76 Å, where O had 1 C at 1.30 Å, 2 Cu at 1.91 to 2.33 Å and 1 Li at 2.68 Å. At a charge of 0, with one unpaired electron and 79% of the atoms' spin on two Cu, it has 3 Cu at 2.10 to 2.54 Å and 1 Li at 2.55 Å, where O had 1 C at 1.30 Å, 2 Cu at 1.91 to 2.33 Å and 1 Li at 2.68 Å (of which 1 C is now 2.85 Å away), and lies 0.4 Å off the site, and one C atom has moved 1.3 Å away from the defect's site. At a charge of −1, it has 3 Cu at 2.10 to 2.57 Å and 1 Li at 2.51 Å, where O had 1 C at 1.30 Å, 2 Cu at 1.91 to 2.33 Å and 1 Li at 2.68 Å (of which 1 C is now 2.88 Å away), and lies 0.4 Å off the site, and one C atom has moved 1.3 Å away from the defect's site.", "At a charge of 0, DD-RSH-CAM leaves a force of 1.3 eV/Å, net of any in the perfect cell, on an atom, so that state might gain up to some tenths of an eV by relaxing. With self-interaction taken out, the study in r²SCAN traps a hole 1.06 eV from the valence-band top, at a charge of 0. Methods can differ by half an eV or more on such a carrier, even on one structure.", "The remaining notes are on the crystal's structure and ground state.", "Learned potentials relaxed some other structures of this formula and put them higher, and DFT didn't calculate them, so one may still be lower."]}, "run_times": {"this_property": ["Our DFT code, r²SCAN DFPT permittivity and Born charges with their ground state (24 atoms, 70 k-points, further k-points of its own for the field's response): 38 s on 16 vCPUs (Intel Xeon).", "Our DFT code, RPA@r²SCAN dielectric matrix at one q-point with its ground state (24 atoms, 4 k-points, 973 empty bands, 150 eV screening cutoff): 28 s on 16 vCPUs (Intel Xeon).", "Our DFT code, DD-RSH-CAM single point (24 atoms, 50 k-points): 2.5 min on 16 vCPUs (Intel Xeon).", "Our DFT code, DD-RSH-CAM's screened stand-in single point with band energies (24 atoms, 50 k-points, bands at 1 k-point): 3.1 min on 16 vCPUs (Intel Xeon).", "Our DFT code, r²SCAN single point (24 atoms, 40 k-points): 17 s on 4 vCPUs (Intel Xeon).", "Our DFT code, HSE06 single point with band energies (24 atoms, 50 k-points, bands at 1 k-point): 60 s on 16 vCPUs (AMD EPYC).", "Our DFT code, r²SCAN single point with band energies (24 atoms, 100 k-points, bands at 4 k-points): 6 s on 16 vCPUs (AMD EPYC).", "Our DFT code, r²SCAN DFPT Γ-point phonons, permittivity and Born charges with their ground state (24 atoms, 70 k-points, further k-points of its own for the field's response): 49 s on 16 vCPUs (AMD EPYC).", "pydefect, finite-size charge corrections, 20 runs: 3 to 4 s each on 4 vCPUs, summing to 75 s.", "Its runs, timed or not, include those on the perfect crystal, and the semilocal search for the defect's structures."]}}